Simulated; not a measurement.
{"formula": "YRh3B", "space_group": "Pm-3m", "property": "surface energy and work function", "of": {"face": "(1 1 1)", "termination": "half a plane of B, with YRh3 at 1.20 Å beneath it as cut"}, "method": {"name": "r²SCAN on a slab", "program": "dft", "known_error": "In our r²SCAN tests on four faces of Fe and Ni, work functions were 0.25 to 1.0 eV too low, and Fe's mean surface energy matched measurement; other magnets' are untested."}, "notes": ["The slab was started in the crystal's magnetic order, and no other was tried at the face.", "The surface stress is rough: in our test on one face of a metal, it went from 0.8 to 1.9 N/m with the mesh and the thickness.", "The cut leaves half of one plane on each side, and a face that ends in a whole plane can have very different values.", "The cut breaks 19.9 Rh–Rh (2.95 Å), 19.9 Y–Rh (2.95 Å) and 9.9 Rh–B (2.09 Å) bonds per nm², for the two new faces together.", "The slab is bare and stoichiometric. A learned potential (PET-OMat) chose its cut and starting positions, from which r²SCAN relaxed it. A reconstruction may have been missed, and no other thickness was tried."], "caution": "The crystal's structure or ground state is in some doubt; see the notes after the results.", "values": {"surface_energy_J_per_m2": 2.22, "work_function_eV": 4.51, "tensile_surface_stress_averaged_over_directions_N_per_m": 1.9, "outer_atoms_move_out_from_slab_middle_A": {"B": -0.16}}, "structure": {"cell": {"a": 4.175}, "sites": [["Y", "1a", 0, 0, 0], ["Rh", "3c", 0, 0.5, 0.5], ["B", "1b", 0.5, 0.5, 0.5]], "relaxed_in": "r²SCAN", "starting_structure": "a measured one from the Crystallography Open Database", "slab": {"atoms": 50, "thickness_A": 12.1, "surface_cell": {"a": 5.9, "b": 10.23, "gamma": 90.0}}}, "ground_state": {"method": "r²SCAN", "program": "dft", "energy_above_hull_meV_per_atom": 0, "magnetic_order": "ferromagnetic", "kind_of_order_is_decided_in_this_method": false}, "notes_on_the_results": {"notes": ["Another cut of this face gives 2.21 J/m², as the mean of its two sides.", "The remaining notes are on the crystal's structure and ground state.", "The magnetic order is undecided, since the lowest states are too close to rank with confidence. DFT often gives a metal weak moments that the real one lacks, so this one's may not be real."]}, "run_times": {"this_property": ["The learned potential PET-OMat, first guess at the structure, which DFT may not use (5 atoms): 6 s on 4 vCPUs (Intel Xeon).", "The learned potential PET-OMat, screening and relaxations of candidate slabs, 3 runs (at most 96 atoms): from 30 s (1 face) to 1.9 min (7 faces) on 16 vCPUs, summing to 3.0 min.", "r²SCAN relaxation in a fixed cell, 6 runs (spin-polarised, cell with vacuum, 5 steps): from 24 s (15 atoms, 81 k-points) to 2.0 min (50 atoms, 28 k-points) on 16 vCPUs (AMD EPYC), summing to 7.8 min.", "r²SCAN single point, 5 runs (cell with vacuum): from 22 s (15 atoms, 169 k-points, spin-polarised) to 2.5 min (50 atoms, 60 k-points, spin-polarised) on 16 vCPUs (AMD EPYC), summing to 5.5 min.", "r²SCAN single point, 6 runs: from 17 s (5 atoms, 2,704 k-points, spin-polarised) to 5.2 min (10 atoms, 1,620 k-points, spin-polarised) on 4 vCPUs, summing to 9.8 min.", "Together these used 5.0 vCPU-hours.", "These runs were for 5 cuts of its faces together."]}}